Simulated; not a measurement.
{"formula": "Sc3AgC", "space_group": "I4/mcm", "property": "plasma frequency and Fermi velocity", "method": {"name": "r²SCAN", "program": "The DFT code and BoltzTraP2 26.3.1", "known_error": "In our tests on 28 metals, its plasma frequencies missed the measured ones by 13% in the median and were mostly too high, most of all in the magnets Fe and FeSn, at 1.7 and 2.6 times the measured."}, "notes": ["BoltzTraP2 interpolated the bands from 726 irreducible k-points. The sums over the Fermi surface are at 300 K, without spin–orbit coupling. The plasma frequency is Drude's, unscreened. All electrons are taken to have one mean free path λ, which isn't calculated. Correlations that make electrons heavier are left out.", "These are the figures of the magnetic order that is given, and can change much with that order."], "caution": "The crystal's structure or ground state is in some doubt; see the notes after the results.", "structure": {"cell": {"a": 6.328, "c": 9.102}, "sites": [["Sc", "4a", 0, 0, 0.25], ["Sc", "8h", 0.2025, 0.7025, 0], ["Ag", "4b", 0, 0.5, 0.25], ["C", "4c", 0, 0, 0]], "relaxed_in": "r²SCAN", "starting_structure": "a calculated one from the Open Quantum Materials Database"}, "values": {"plasma_frequency_eV": 2.35, "rms_fermi_velocity_1e5_m_per_s": 1.97, "resistivity_times_mean_free_path_1e-16_ohm_m2": 21.4, "lowest_plasma_frequency_eV": 2.23, "highest_plasma_frequency_eV": 2.4, "resistivity_times_mean_free_path_along_best_axis_1e-16_ohm_m2": 20.4, "resistivity_times_mean_free_path_along_worst_axis_1e-16_ohm_m2": 23.7, "spin_polarisation_of_current_percent": 6}, "ground_state": {"method": "r²SCAN", "program": "dft", "energy_above_hull_meV_per_atom": 0, "magnetic_order": "ferromagnetic", "kind_of_order_is_decided_in_this_method": false}, "notes_on_the_results": {"notes": ["The plasma frequency is 2.40 eV in the ab plane and 2.23 along c, with a root mean square of 2.35.", "The resistivity times λ is 20.4 × 10⁻¹⁶ Ω m² in the ab plane and 23.7 along c, with a harmonic mean of 21.4.", "The mean plasma frequency is 1.71 eV for the majority spin and 1.61 eV for the minority spin, which add in squares. In these sums the two spins have 0.41 and 0.58 states per eV and atom, with root-mean-square velocities of 2.23 and 1.77 × 10⁵ m/s. With one relaxation time, the current's spin polarisation is 6%, in favour of the majority spin.", "The remaining notes are on the crystal's structure and ground state.", "The crystal's relaxation began in space group C2/c with 10 atoms in the primitive cell, and ended within 0.03 Å of the higher symmetry of space group I4/mcm.", "The magnetic order is undecided, since a rougher run with opposed spins, which are slight within the atomic spheres, ended near or below parallel spins and wasn't followed up. DFT often gives a metal weak moments that the real one lacks, so this one's may not be real."]}, "run_times": {"this_property": ["r²SCAN single point with band energies, 7 runs (10 atoms, 8×8×8 k-mesh, spin-polarised): from 21 s (bands at 50 k-points) to 42 s (bands at 726 k-points) on 16 vCPUs (AMD EPYC), summing to 3.9 min.", "BoltzTraP2, band interpolation and Boltzmann transport, 4 runs (10 atoms, 12 bands): from 6 s (50 irreducible k-points) to 14 s (726 irreducible k-points) on 4 vCPUs (AMD EPYC), summing to 37 s.", "Together these used 65 vCPU-minutes."]}}